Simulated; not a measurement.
{"formula": "Ba2Si3O8", "space_group": "P2_1", "property": "point defect", "of": {"defect": "Cl on O's site", "site": ["O", "2a", 0.4986, 0.3592, 0.7136]}, "method": {"name": "HSE06 supercell at one k-point, with the atoms relaxed from where r²SCAN left them after a search in PBEsol, and corrected for its size, with r²SCAN's changes of energy in a larger supercell of 208 atoms", "program": "VASP 6.6.1, with our DFT code for the band gap and the permittivities, and pydefect 0.10.1 for the correction", "known_error": "Twenty donors' levels were 0.13 eV from measured ones on average, but the eight deeper than 0.1 eV were 0.3 off and the worst 1.2; those tests had no larger supercell and no relaxation in the hybrid."}, "notes": ["The remaining notes are on the crystal's structure and ground state.", "The gap in r²SCAN is typically 20 to 30% too narrow, by our tests."], "caution": "Some of these results are doubtful; see the notes after them.", "values": {"host_band_gap_eV": 6.28, "stable_charges": [1, -1], "transition_levels": [{"charges": "+1/-1", "above_valence_band_eV": 3.59, "below_conduction_band_eV": 2.69}]}, "structure": {"cell": {"a": 12.47, "b": 4.693, "c": 13.992, "beta": 93.49}, "sites": [["Ba", "2a", 0.0819, 0, 0.1107], ["Ba", "2a", 0.083, 0.9547, 0.6112], ["Ba", "2a", 0.356, 0.4678, 0.5308], ["Ba", "2a", 0.3568, 0.4554, 0.0329], ["Si", "2a", 0.1498, 0.0221, 0.3886], ["Si", "2a", 0.1506, 0.9311, 0.8884], ["Si", "2a", 0.2236, 0.4323, 0.7752], ["Si", "2a", 0.224, 0.5289, 0.2758], ["Si", "2a", 0.4715, 0.5256, 0.812], ["Si", "2a", 0.475, 0.5268, 0.3123], ["O", "2a", 0.0293, 0.9531, 0.4153], ["O", "2a", 0.0309, 0.0097, 0.9152], ["O", "2a", 0.1409, 0.6031, 0.8424], ["O", "2a", 0.1469, 0.356, 0.3475], ["O", "2a", 0.184, 0.8576, 0.2898], ["O", "2a", 0.1898, 0.1003, 0.7923], ["O", "2a", 0.213, 0.4494, 0.1659], ["O", "2a", 0.2135, 0.499, 0.6644], ["O", "2a", 0.2352, 0.9539, 0.9787], ["O", "2a", 0.2347, 0.9815, 0.4778], ["O", "2a", 0.3428, 0.49, 0.8272], ["O", "2a", 0.3457, 0.4971, 0.3253], ["O", "2a", 0.4649, 0.9468, 0.5886], ["O", "2a", 0.4657, 0.9443, 0.0901], ["O", "2a", 0.4962, 0.8587, 0.7855], ["O", "2a", 0.4986, 0.3592, 0.7136]], "relaxed_in": "r²SCAN", "starting_structure": "a calculated one from the Materials Project"}, "ground_state": {"method": "r²SCAN", "program": "our DFT code", "energy_above_hull_meV_per_atom": 0, "magnetic_order": "none"}, "notes_on_the_results": {"notes": ["Charges from +1 to −1 were calculated, in a supercell of 104 atoms whose images lie 9.4 Å apart. There, at one mean-value k-point, away from Γ, VASP relaxed 29 defect structures with PBEsol, and then, with r²SCAN, the best at each charge that the defect held. A relaxation stops, often at its first step in the second functional, once it is predicted to gain under 4 meV more in the first or 8 meV in the second, and that gain is counted. One that runs out of steps may have up to 50 meV left. The size correction (after Kumagai and Oba) uses a static permittivity of 6.8 to 10.0 by axis. Each of three sites of O had its own search through the charges. The numbers here are for the site O16, on which the defect costs least in r²SCAN, to within 0.05 eV, at a charge of −1. Of the 16 sites that O has, only three were calculated.", "VASP then relaxed the perfect cell and three of the defect's structures in HSE06, on the same lattice. The perfect cell's atoms moved by up to 0.02 Å, which gained 0.03 eV, and the defect's structures were given the same moves beforehand. The valence-band top is the perfect cell's highest level, moved by r²SCAN's step from its k-point to the true top, and the gap of 6.3 eV is HSE06's by our DFT code.", "With r²SCAN, VASP also relaxed the states that are stable or nearly so in a larger supercell, of 208 atoms whose images lie 15.6 Å apart, and corrected them likewise. That changed their energies by 0.00 eV at +1, +0.01 eV at 0 and +0.01 eV at −1. HSE06 wasn't run in that cell, and its energies at those charges are given the same changes.", "As the Fermi level rises through the gap, the defect's charge goes from +1 to −1. (+1/−1) lies 3.59 eV above the valence-band top and 2.69 eV below the conduction-band bottom. It takes more than one electron at once (negative U), and there the charge 0 lies 0.97 eV higher.", "Counting from the valence-band top, the study from r²SCAN's energies, in the same gap, has (+1/−1) at 3.57 eV.", "At a charge of +1, it has 2 Si at 2.18 to 2.21 Å, where O had 2 Si at 1.63 Å, and lies 0.7 Å off the site. At a charge of −1, it has 4 Si at 2.70 to 3.23 Å, 8 O at 2.82 to 3.13 Å and 3 Ba at 3.05 to 3.12 Å, where O had 2 Si at 1.63 Å, 3 O at 2.55 to 2.66 Å and 1 Ba at 3.07 Å, and lies 2.1 Å off the site.", "The defect's own relaxation in HSE06 gained 0.02 eV at +1, 0.02 eV at 0 and 0.02 eV at −1.", "The levels on the other sites are only for information, and are from r²SCAN's energies in the first supercell, counted from HSE06's valence-band top. On O9 it costs 2.18 eV less in mid-gap, and has (+1/−1) at 4.76 eV. On O4 it costs 0.04 eV less in mid-gap, and has (+1/−1) at 3.70 eV.", "At a charge of −1 it has moved so far that it is really an interstitial beside a vacancy. Only the nearest neighbours are listed, so longer bonds may be left out. An element's sites are numbered in the order in which the structure lists them.", "HSE06 often makes so wide a gap too narrow, by a few tenths of an eV or, in the widest, by over 2 eV, so levels may lie further from one edge or both than is given, and one just inside the true gap may be missed."]}, "run_times": {"this_property": ["Our DFT code, r²SCAN single point (52 atoms, 12 k-points): 16 s on 16 vCPUs (AMD EPYC).", "Our DFT code, HSE06 single point with band energies (52 atoms, 6 k-points, bands at 6 k-points): 6.8 min on 32 vCPUs (AMD EPYC).", "Our DFT code, r²SCAN single point with band energies (52 atoms, 30 k-points, bands at 4 k-points): 24 s on 16 vCPUs (AMD EPYC).", "Our DFT code, r²SCAN DFPT Γ-point phonons, permittivity and Born charges with their ground state (52 atoms, 12 k-points, further k-points of its own for the field's response): 7.2 min on 16 vCPUs (AMD EPYC).", "pydefect, finite-size charge corrections, 30 runs: 2 to 5 s each on 4 vCPUs, summing to 81 s.", "Its runs, timed or not, include those on the perfect crystal, and the semilocal search for the defect's structures."]}}